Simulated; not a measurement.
{"material": "amorphous Ga₀.₉Hf₀.₁O₁.₅₅ on GaN", "family": "amorphous insulators on GaN and silicon carbide", "design": {"channel": "GaN", "host": "Ga", "guest": "Hf", "share": 0.1, "nitrogen": 0}, "what": "one cell of amorphous Ga₀.₉Hf₀.₁O₁.₅₅", "formula": "Ga42Hf5O73", "method": "Quenched from the melt with the learned potential PET-MAD, which also gave the vibrations, and relaxed with its cell in r²SCAN (our DFT code). The gap with vibrations is from one snapshot, so its difference from the gap at rest is noisy. A gap is at Γ. It passes over one filled level for every 20 anions, and up to as many empty ones that are spread over fewer than ten atoms. The optical permittivity is from r²SCAN in VASP.", "check_against_measurements": {"summary": "Barriers for holes were compared with 18 photoemission values from three groups, mostly of simple oxides on GaN. A change of insulator within one group's values was 0.63 eV off, against 1.03 eV for predicting no change, but among the metal oxides alone it was hardly better than predicting no change. Barriers for electrons failed the same check (1.6 eV off, no better than no change), and oxynitrides, the interface's own dipole and the other properties are unchecked.", "properties": {"barrier for holes": {"bar": "missed, with an error in a change of 0.63 eV, where 0.5 was allowed and predicting no change gives 1.03", "least_change_taken_as_resolved": "0.65 eV"}}, "failed": {"barrier for electrons": "an error in a change of 1.63 eV, against a bar of 0.50 and 1.60 for predicting no change"}}, "known_limit": "Against 12 measured cases on GaN and SiC, ten of this method's conduction edges were within about 0.8 eV, as often high as low. MgO's was about 3 eV too low, and that of an oxide of Al and Ti 1.5 eV too high. So a change in the barrier for electrons between insulators was no better than predicting none.", "caveats": ["By our own rule, a cell is partly crystallised if its cations' strongest Bragg peak is over half a perfect crystal's. Glassy ones have 0.15 to 0.4 of it, and some lie between.", "The hybrid's gaps of these glasses can miss those of real films by about 2 eV either way. Silica's is 9.9 eV against a measured 8.9 (Afanas'ev and Stesmans, 2000), and MgO's barriers on GaN are 2.3 eV for holes and 0.1 for electrons, against a measured 1.2 and 2.8 (Supardan and colleagues, 2019)."], "quench_ps": 15.0, "partly_crystallised": false, "density_g_cm3": 5.404, "optical_permittivity_zz": 3.383, "gap_ev": {"r2scan": 2.984, "hse06": 4.115, "dielectric_dependent_pbe0": 5.304, "dielectric_dependent_pbe0_with_vibrations": 5.041}, "cations": {"Ga": {"anions_around": 4.5, "median_bond_angstrom": 1.88}, "Hf": {"anions_around": 6.2, "median_bond_angstrom": 2.109}}, "largest_force_left_ev_angstrom": 0.03, "structure_from_learned_potential": {"lattice_angstrom": [[11.546, 0.0, 0.0], [0.0, 11.546, 0.0], [0.0, 0.0, 11.546]], "sites_fractional": [["Ga", 0.7819, 0.0758, 0.0187], ["O", 0.1712, 0.0778, 0.1382], ["Ga", 0.8272, 0.1759, 0.2914], ["O", 0.5368, 0.2016, 0.3446], ["O", 0.118, 0.1496, 0.4285], ["O", 0.9217, 0.0247, 0.0954], ["O", 0.0185, 0.6835, 0.001], ["Ga", 0.5519, 0.0732, 0.2537], ["O", 0.902, 0.9441, 0.3522], ["Ga", 0.0066, 0.023, 0.4475], ["O", 0.5685, 0.6499, 0.8364], ["Hf", 0.0358, 0.77, 0.6446], ["O", 0.6854, 0.65, 0.6459], ["O", 0.4393, 0.3055, 0.7416], ["Ga", 0.3239, 0.4136, 0.7444], ["O", 0.391, 0.9533, 0.9341], ["O", 0.8971, 0.6269, 0.3086], ["O", 0.3214, 0.8598, 0.1911], ["O", 0.7459, 0.8341, 0.748], ["O", 0.0433, 0.1512, 0.7156], ["O", 0.7179, 0.0626, 0.2685], ["O", 0.7523, 0.21, 0.0907], ["O", 0.6819, 0.4058, 0.6796], ["O", 0.1845, 0.9018, 0.787], ["O", 0.8482, 0.0721, 0.8649], ["Ga", 0.6021, 0.3473, 0.3046], ["Ga", 0.402, 0.6337, 0.4298], ["O", 0.0771, 0.8474, 0.1735], ["Ga", 0.2469, 0.8644, 0.4874], ["Ga", 0.1042, 0.7806, 0.8886], ["Ga", 0.8338, 0.9092, 0.8544], ["Hf", 0.8378, 0.46, 0.2526], ["Ga", 0.1988, 0.9521, 0.238], ["O", 0.1176, 0.6667, 0.7752], ["O", 0.3813, 0.7595, 0.7466], ["O", 0.2846, 0.528, 0.3908], ["Ga", 0.9257, 0.2095, 0.8346], ["Ga", 0.5554, 0.5528, 0.1831], ["O", 0.5656, 0.1486, 0.8843], ["O", 0.3679, 0.2084, 0.5371], ["O", 0.3171, 0.2002, 0.9927], ["Ga", 0.03, 0.1444, 0.1044], ["Ga", 0.5911, 0.9921, 0.6223], ["O", 0.5711, 0.3764, 0.4726], ["Ga", 0.5214, 0.7047, 0.6815], ["O", 0.4766, 0.6587, 0.2884], ["O", 0.9063, 0.1622, 0.4365], ["O", 0.8587, 0.4683, 0.0679], ["Ga", 0.1323, 0.7086, 0.1137], ["O", 0.8893, 0.7391, 0.557], ["Ga", 0.9217, 0.5985, 0.4666], ["O", 0.9753, 0.4219, 0.3483], ["O", 0.7803, 0.2956, 0.873], ["O", 0.3682, 0.792, 0.4195], ["Ga", 0.5235, 0.2321, 0.5007], ["Ga", 0.3458, 0.9133, 0.7832], ["Ga", 0.3723, 0.8365, 0.0406], ["Ga", 0.8359, 0.4491, 0.7104], ["Ga", 0.0199, 0.276, 0.3946], ["Ga", 0.9286, 0.9002, 0.1999], ["O", 0.3211, 0.0738, 0.3042], ["O", 0.0618, 0.6078, 0.5332], ["Ga", 0.751, 0.6961, 0.2927], ["Ga", 0.3948, 0.1549, 0.6901], ["Ga", 0.0835, 0.3, 0.6679], ["O", 0.7755, 0.7149, 0.9594], ["O", 0.5205, 0.813, 0.0997], ["O", 0.204, 0.7579, 0.5924], ["O", 0.8373, 0.4946, 0.5538], ["O", 0.1877, 0.5821, 0.1758], ["O", 0.2614, 0.0051, 0.5674], ["O", 0.0321, 0.9425, 0.5907], ["O", 0.2626, 0.1138, 0.773], ["O", 0.6613, 0.418, 0.1607], ["O", 0.3551, 0.5374, 0.8347], ["O", 0.0489, 0.2043, 0.9526], ["O", 0.2603, 0.3189, 0.2044], ["O", 0.1128, 0.3545, 0.5245], ["O", 0.4745, 0.438, 0.2724], ["Ga", 0.1743, 0.5022, 0.5042], ["O", 0.9487, 0.3439, 0.7393], ["Hf", 0.6156, 0.2871, 0.7967], ["Ga", 0.4565, 0.8184, 0.2743], ["Ga", 0.6824, 0.7951, 0.0689], ["O", 0.8463, 0.5659, 0.8177], ["O", 0.6794, 0.6483, 0.1571], ["Hf", 0.3133, 0.4766, 0.2148], ["Ga", 0.4465, 0.1019, 0.9703], ["O", 0.7274, 0.9728, 0.5364], ["O", 0.7611, 0.3168, 0.3257], ["O", 0.5527, 0.9338, 0.3252], ["O", 0.1403, 0.9224, 0.3831], ["O", 0.4532, 0.0069, 0.7091], ["O", 0.4932, 0.5992, 0.555], ["O", 0.2318, 0.7682, 0.9925], ["O", 0.2722, 0.516, 0.6314], ["O", 0.5683, 0.8355, 0.6046], ["Ga", 0.14, 0.0242, 0.6871], ["Ga", 0.7297, 0.9379, 0.3742], ["O", 0.435, 0.5454, 0.0736], ["O", 0.5856, 0.1608, 0.6296], ["Ga", 0.8871, 0.5974, 0.9757], ["O", 0.1908, 0.3362, 0.785], ["Ga", 0.7359, 0.803, 0.5793], ["O", 0.4631, 0.1129, 0.1293], ["Ga", 0.1987, 0.2089, 0.8881], ["Ga", 0.7293, 0.3564, 0.0232], ["Ga", 0.7265, 0.6794, 0.8069], ["Ga", 0.2662, 0.6513, 0.7218], ["O", 0.9716, 0.8375, 0.8121], ["O", 0.9689, 0.2265, 0.2249], ["O", 0.7254, 0.9314, 0.9815], ["O", 0.707, 0.7814, 0.415], ["O", 0.5911, 0.408, 0.9227], ["Ga", 0.4885, 0.5372, 0.9229], ["Hf", 0.6576, 0.5117, 0.5319], ["O", 0.7046, 0.5369, 0.3619], ["Ga", 0.3065, 0.1728, 0.1666], ["Ga", 0.2704, 0.1167, 0.4466], ["O", 0.7866, 0.8296, 0.1941]]}, "structure_after_r2scan": {"lattice_angstrom": [[11.508, 0.125, 0.073], [0.125, 11.61, 0.091], [0.073, 0.091, 11.475]], "sites_fractional": [["Ga", 0.7816, 0.0766, 0.0176], ["O", 0.1741, 0.0735, 0.1361], ["Ga", 0.8261, 0.1771, 0.2824], ["O", 0.5381, 0.2042, 0.3446], ["O", 0.1178, 0.1494, 0.4353], ["O", 0.9224, 0.0197, 0.0928], ["O", 0.0173, 0.6866, 0.0031], ["Ga", 0.5521, 0.0754, 0.2556], ["O", 0.9017, 0.9403, 0.3538], ["Ga", 0.0034, 0.023, 0.4472], ["O", 0.5663, 0.6512, 0.8394], ["Hf", 0.0332, 0.7715, 0.6457], ["O", 0.6832, 0.6507, 0.6467], ["O", 0.4379, 0.303, 0.7454], ["Ga", 0.3219, 0.4143, 0.746], ["O", 0.3907, 0.9521, 0.9352], ["O", 0.8962, 0.626, 0.31], ["O", 0.3228, 0.8581, 0.1924], ["O", 0.7394, 0.837, 0.7487], ["O", 0.0407, 0.1528, 0.7091], ["O", 0.7181, 0.0637, 0.2674], ["O", 0.7594, 0.2106, 0.0934], ["O", 0.6831, 0.4056, 0.6813], ["O", 0.1819, 0.9048, 0.7913], ["O", 0.8483, 0.0716, 0.8628], ["Ga", 0.6038, 0.3494, 0.3061], ["Ga", 0.4018, 0.6338, 0.4283], ["O", 0.0781, 0.8435, 0.1776], ["Ga", 0.2473, 0.8657, 0.4886], ["Ga", 0.1038, 0.7828, 0.8889], ["Ga", 0.8289, 0.9099, 0.8534], ["Hf", 0.8382, 0.4626, 0.2514], ["Ga", 0.1979, 0.9484, 0.2378], ["O", 0.1173, 0.6682, 0.7776], ["O", 0.3778, 0.7614, 0.7469], ["O", 0.2853, 0.5312, 0.389], ["Ga", 0.9255, 0.208, 0.8302], ["Ga", 0.5568, 0.5562, 0.1835], ["O", 0.5746, 0.1462, 0.8908], ["O", 0.3693, 0.2067, 0.5371], ["O", 0.3185, 0.1972, 0.99], ["Ga", 0.0305, 0.1365, 0.0994], ["Ga", 0.5918, 0.9924, 0.6273], ["O", 0.5736, 0.3756, 0.4757], ["Ga", 0.519, 0.7065, 0.6813], ["O", 0.4848, 0.6627, 0.2911], ["O", 0.9039, 0.1596, 0.4309], ["O", 0.8607, 0.4691, 0.0651], ["Ga", 0.1324, 0.7067, 0.1139], ["O", 0.8865, 0.7421, 0.5608], ["Ga", 0.9194, 0.607, 0.4694], ["O", 0.9775, 0.4147, 0.3373], ["O", 0.7809, 0.2945, 0.8737], ["O", 0.3686, 0.7921, 0.4199], ["Ga", 0.5258, 0.2323, 0.502], ["Ga", 0.3438, 0.915, 0.7846], ["Ga", 0.3727, 0.8337, 0.0412], ["Ga", 0.8354, 0.4516, 0.7104], ["Ga", 0.0193, 0.2708, 0.3881], ["Ga", 0.928, 0.897, 0.201], ["O", 0.3226, 0.0727, 0.3055], ["O", 0.0617, 0.6111, 0.5312], ["Ga", 0.7482, 0.6956, 0.2934], ["Ga", 0.3926, 0.1566, 0.6919], ["Ga", 0.0843, 0.3013, 0.6646], ["O", 0.7769, 0.7189, 0.9574], ["O", 0.5222, 0.8127, 0.0999], ["O", 0.2027, 0.7583, 0.593], ["O", 0.8375, 0.4982, 0.5526], ["O", 0.1878, 0.577, 0.1717], ["O", 0.2624, 0.0033, 0.569], ["O", 0.0302, 0.9429, 0.5918], ["O", 0.259, 0.1126, 0.7714], ["O", 0.6622, 0.4199, 0.1586], ["O", 0.3546, 0.5367, 0.8344], ["O", 0.0479, 0.2004, 0.9489], ["O", 0.2664, 0.3158, 0.2047], ["O", 0.114, 0.3569, 0.5204], ["O", 0.4762, 0.4422, 0.2757], ["Ga", 0.1742, 0.503, 0.5035], ["O", 0.9492, 0.3457, 0.7381], ["Hf", 0.6157, 0.285, 0.7981], ["Ga", 0.4596, 0.8213, 0.2759], ["Ga", 0.6837, 0.7965, 0.0693], ["O", 0.8456, 0.567, 0.8175], ["O", 0.6838, 0.6472, 0.1558], ["Hf", 0.3146, 0.4726, 0.2145], ["Ga", 0.45, 0.097, 0.9696], ["O", 0.7256, 0.972, 0.5359], ["O", 0.7631, 0.3182, 0.324], ["O", 0.554, 0.9348, 0.326], ["O", 0.1393, 0.9249, 0.3844], ["O", 0.4542, 0.0097, 0.7148], ["O", 0.4915, 0.6004, 0.5568], ["O", 0.2323, 0.768, 0.9934], ["O", 0.2706, 0.5167, 0.6314], ["O", 0.5637, 0.8385, 0.6048], ["Ga", 0.1373, 0.0243, 0.6858], ["Ga", 0.7302, 0.9376, 0.3734], ["O", 0.4349, 0.5476, 0.0754], ["O", 0.5883, 0.1609, 0.6325], ["Ga", 0.8892, 0.5994, 0.9737], ["O", 0.1899, 0.3349, 0.7834], ["Ga", 0.7312, 0.8034, 0.5797], ["O", 0.4645, 0.1093, 0.1287], ["Ga", 0.199, 0.2078, 0.8876], ["Ga", 0.7322, 0.3572, 0.0229], ["Ga", 0.7237, 0.6814, 0.8076], ["Ga", 0.266, 0.6524, 0.7202], ["O", 0.9679, 0.8368, 0.8112], ["O", 0.9736, 0.2176, 0.2217], ["O", 0.7231, 0.9348, 0.9832], ["O", 0.707, 0.7818, 0.4159], ["O", 0.5886, 0.406, 0.9223], ["Ga", 0.4872, 0.5366, 0.923], ["Hf", 0.6557, 0.5115, 0.5333], ["O", 0.7026, 0.5377, 0.3626], ["Ga", 0.307, 0.1688, 0.1655], ["Ga", 0.2718, 0.1171, 0.448], ["O", 0.7854, 0.8299, 0.1952]]}, "run_times": ["r²SCAN and HSE06 on the channel's crystal in our DFT code (4 atoms): 11 s on 16 vCPUs (Intel Xeon).", "melt, quench and vibrations of the glass with PET-MAD, 6 runs (120 atoms): 2,593 to 2,874 s each on 4 vCPUs (AMD EPYC).", "r²SCAN relaxation of the glass in our DFT code, 6 runs (120 atoms): 208 to 909 s each on 16 vCPUs (AMD EPYC, Intel Xeon).", "levels of the glass in our DFT code, once with HSE06 and twice with dielectric-dependent PBE0, 6 runs (120 atoms): 415 to 1,217 s each on 16 vCPUs (AMD EPYC, Intel Xeon).", "melt and quench of the insulator on the channel with PET-MAD, 10 runs (302 atoms): 1,265 to 1,930 s each on 16 vCPUs (AMD EPYC).", "r²SCAN relaxation of the stack in our DFT code, 10 runs (392 atoms): 365 to 1,472 s each on 16 vCPUs (AMD EPYC, Intel Xeon)."]}